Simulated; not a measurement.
{"property": "capture of carriers at a defect's level", "host": "wurtzite ZnO", "formula": "ZnO", "space_group": "P6_3mc", "defect": "F on a site of O next to Sn on a site of Zn", "symbol": "F_O–Sn_Zn", "level": "(+2/+1)", "series": ["Capture at the levels of F_O–Sn_Zn in wurtzite ZnO", "Capture at the (+2/+1) level of F_O in wurtzite ZnO, alone and with a neighbouring defect", "Capture at the (+2/+1) level of Sn_Zn in wurtzite ZnO, alone and with a neighbouring defect"], "method": "Every value is calculated by DFT, and not measured, in our plane-wave PAW DFT code. Each is under its method's name: the screened hybrid HSE06; DD-r²SCAN, which is r²SCAN with a share of 1/ε∞ = 0.229 of unscreened exact exchange; the middle-range hybrid HISS; or plain r²SCAN, whose gap is too narrow. The cell has 140 sites, on r²SCAN's lattice, with one mean-value k-point and smooth cutoffs centred on 510 eV (HSE06 and HISS) and 570 eV (DD-r²SCAN and r²SCAN). Each charge's start came from a search of many sites, shapes and spins in r²SCAN and HSE06, on an earlier build. HSE06 relaxed those starts. To find two states that a downhill path joins, one charge's structure is then given the other charge and relaxed. Each method relaxed both states at those spins, and followed each along the line through the minima, with closed shells kept unpolarised. Lower electronic states were searched for at both minima's structures, and not at the other points. The points take a looser SCF tolerance than the default, which moved a test's energy by under 0.2 meV. Where the carrier leaves its orbital on the defect, the difference of the two curves is extended as a straight line. Levels have Kumagai and Oba's correction (Phys. Rev. B 89, 195205), and count from that method's own band edges. The ions beyond the cell are added, as a second vibration that a point charge displaces, to the relaxation energies, Huang–Rhys factors, light, barriers and cross-sections. Cross-sections follow Alkauskas, Yan and Van de Walle (Phys. Rev. B 90, 075202), on each method's anharmonic curves. All take HSE06's electron–phonon coupling with the bands within 26 meV of the edge, uncorrected for the cell's charge, and a point charge's Sommerfeld factor at HSE06's harmonic mean mass. That analysis is by our own code. There is no spin–orbit coupling, dispersion term, vibrational entropy or narrowing of the gap by vibrations.", "lab_check": {"result": "This kind missed most of the marks that were set before it was compared with measurements. Only its levels passed. The figures are HSE06's, mostly for Si, Ge and GaN, and no gate oxide or silicon nitride was checked.", "levels": "Passed in HSE06 and DD-r²SCAN, and missed in the other two. 55 of 57 were found, and missed by 0.13 eV on average (10% of the gap), and by up to 0.67. DD-r²SCAN's missed by 0.13, HISS's by 0.18 and r²SCAN's by 0.28. Differences within a host missed by 0.14 eV, which is 90% of their mean size, though those over 0.2 eV had the right sign in 93% of pairs. The only three in oxides (Ga₂O₃ and ZnO) were all about 0.4 eV too shallow (34 to 71% of their depth). HSE06's gaps of GaN and AlN are 8% too narrow, and the other hybrids' 5 to 16% too wide. Oxides' gaps may be further off.", "relaxation_energies": "Missed. 20 were too large by 0.17 eV on average (53% of the measured mean), as an offset and not a factor, and the other hybrids' were larger still. In GaN about 0.07 eV of that comes from how the measured ones are defined. Changes within a host were good to 28%, and those over 0.1 eV had the right sign in 96% of pairs. Ten phonon energies were 37% too low, largely as they leave out the ions beyond the cell.", "light": "Missed. All 16 energies were too low, by 0.45 eV on average (17%; DD-r²SCAN's missed by 12% and HISS's by 11%) and by up to 1.3 in ZnO, though changes over 0.2 eV within a host all had the right sign. Ten widths in GaN were within 11% on average, but their order was unreliable.", "cross_sections": "Missed badly. 30 of 44 got a value. The 16 that release under three times their relaxation energy were off by a median factor of 10, and by up to 10⁵. The other 14 were off by a median factor of about 6,000, and by up to 10¹⁰ or more, nearly all too low, as were all 7 at attractive centres.", "barriers": "Missed. The cross-sections' own had a value for only 11, which missed by 0.02 eV on average, or as much as their size. Of the 16 classical barriers on the curves, 8 were under 0.1 eV, and the rest were 0.12 to 2.3 eV. So a high barrier or a small cross-section here doesn't show that the real capture is slow."}, "known_error": "A random sample, of 69 levels of 25 defects, was repeated in HSE06 in a cell about twice as large, at one k-point. In gaps over 2 eV the levels moved by 0.3% of the gap on average, the relaxation energies by 1.5% of their mean and the barriers by 5% of theirs. In narrower gaps those were 1.3%, 7% and 27%, the last mostly in a few cases. Cross-sections typically moved under twofold, but at worst by over 10⁵ (in Ge). By the later, fuller set of those repeats, about one in nine distances between the minima, and one in seven Huang–Rhys factors, moved by 10% or more. Searching 26 crossings in all coordinates changed their barriers by about 20% of their mean, and lowered 5 by over 0.1 eV. In a small cell, VASP's HSE06 repeated 172 sums of the two relaxation energies to 0.3% of their mean in the wider gaps, and to 0.5% in the narrower. In one more it ended in another electronic state, and was 55% higher. A barrier that rests on an extended curve is rough. Searching 61 defects again, with three times the random moves, found a lower state at 7 of their 183 stable charges (4%).", "definitions": "Q is the mass-weighted distance along the straight line from the higher charge's minimum (x = 0) to the lower's (x = 1). A charge's relaxation energy is its energy at the other's structure above its own minimum. Its phonon energy is from the cell's curvature along Q about that minimum, and its Huang–Rhys factor counts the phonons in its relaxation. A barrier on the curves is the least classical energy at which the two states meet, with the carrier at its band's edge. Tunnelling or a crossing off the line can make a real activation energy far lower, and a repulsive centre's field adds to it. Marcus's is (released − λ)²/4λ, for the mean relaxation energy λ, where the two are within twofold. A capture is inverted if it releases more than the final charge's relaxation energy. Light's energies are vertical ones, between the level and that band's edge. They're given where they lie in the gap and both charges keep the carrier on the defect, and don't show that it glows. A width is at half height, for a Gaussian. It takes one vibration along the line for all those in the cell, and so is narrower than they would give wherever soft and stiff ones both take part. A cross-section is for direct capture by many phonons alone, into one final structure, and is the coefficient over √(3kT/m), with the density-of-states mass. It leaves out capture through excited or hydrogen-like states, other vibrations, Auger capture and light, so a real one can be far larger. The carrier is taken to be in its band, though many oxides trap holes by themselves. A host's atom between the sites, with an empty site beside it, has sometimes just swung aside by about 1 Å, with its bonds whole. A small v is a vacancy.", "notes_with_values_in_HSE06_unless_they_name_another_method": ["Some of these results are doubtful; see the notes after them."], "band_gap_eV": {"HSE06": 2.54, "DD-r²SCAN": 3.35, "HISS": 3.46, "r²SCAN": 1.26}, "level_above_valence_band_eV": {"HSE06": 0.99, "DD-r²SCAN": 1.39, "HISS": 1.49, "r²SCAN": 0.12}, "distance_between_the_minima_u½Å": {"HSE06": 3.66, "DD-r²SCAN": 3.51, "HISS": 3.5, "r²SCAN": 3.51}, "longest_move_of_an_atom_Å": {"HSE06": 0.56, "DD-r²SCAN": 0.53, "HISS": 0.54, "r²SCAN": 0.53}, "part_of_each_relaxation_energy_from_ions_beyond_the_cell_eV": 0.21, "states": [{"charge": 2, "net_spin_μB": 1, "structure_in_HSE06": "One F lies 0.43 Å from a 4-fold site of O, with 3 Zn at 2.14 to 2.18 Å and 1 Sn at 2.35 Å. One Sn lies on a 4-fold site of Zn, with 3 O at 2.01 to 2.02 Å and 1 F at 2.35 Å. Those two atoms are 2.35 Å apart.", "relaxation_is_a_rough_one_from_an_extended_curve_in": "r²SCAN", "relaxation_energy_eV": {"HSE06": 0.99, "DD-r²SCAN": 1.01, "HISS": 1.11, "r²SCAN": 0.76}, "phonon_energy_meV": {"HSE06": 22, "DD-r²SCAN": 24, "HISS": 25, "r²SCAN": 20}, "Huang_Rhys_factor": {"HSE06": 38.0, "DD-r²SCAN": 37.0, "HISS": 39.0, "r²SCAN": 30.0}}, {"charge": 1, "net_spin_μB": 0, "structure_in_HSE06": "One F lies between the sites, with 3 Zn at 2.06 Å and 2 O at 2.65 Å. One Sn lies on a 4-fold site of Zn, with 3 O at 2.08 to 2.09 Å. A 4-fold site of O is empty, 1.00 Å from the F and 1.76 Å from the Sn. Those two atoms are 2.76 Å apart.", "relaxation_energy_eV": {"HSE06": 1.01, "DD-r²SCAN": 1.06, "HISS": 1.17, "r²SCAN": 0.83}, "phonon_energy_meV": {"HSE06": 24, "DD-r²SCAN": 25, "HISS": 27, "r²SCAN": 23}, "Huang_Rhys_factor": {"HSE06": 36.0, "DD-r²SCAN": 36.0, "HISS": 39.0, "r²SCAN": 30.0}}], "electron_capture": {"reaction": "F_O–Sn_Zn(+2) + e⁻ → F_O–Sn_Zn(+1)", "centre": "attractive", "energy_released_eV": {"HSE06": 1.56, "DD-r²SCAN": 1.96, "HISS": 1.97, "r²SCAN": 1.14}, "barrier_rests_on_an_extended_curve_in": "HSE06, DD-r²SCAN, HISS and r²SCAN", "barrier_on_the_curves_eV": {"HSE06": 0.09, "DD-r²SCAN": "0.2 to 0.3, by where the extension begins", "r²SCAN": 0.04}, "Marcus's_barrier_eV": {"HSE06": 0.08, "DD-r²SCAN": 0.2, "HISS": 0.15, "r²SCAN": 0.04}, "emitted_light_eV": {"HSE06": 0.55, "DD-r²SCAN": 0.9, "HISS": 0.81, "r²SCAN": 0.3}, "its_width_at_0_K_eV": {"HSE06": 0.39, "DD-r²SCAN": 0.41, "HISS": 0.44}, "absorbed_light_that_frees_the_carrier_eV": {"DD-r²SCAN": 2.97, "HISS": 3.09}, "doubts_on_the_cross_section": "A value over 1.7e-13 cm² passes what s-wave scattering allows at 300 K, so it only shows that the capture is very fast.", "direct_multiphonon_cross_section_at_300_K_cm²": {"HSE06": 3.9e-13, "HISS": 4.9e-14, "r²SCAN": 1.9e-12}, "its_range_among_the_hybrids_in_decades": 0.9, "in_HSE06": {"coupling_eV_per_u½Å": 0.12, "coupling_taken_at": "F_O–Sn_Zn(+1)", "Sommerfeld_factor_at_300_K": 18.0, "coefficient_at_300_K_cm³_per_s": 9.1e-06, "cross_section_cm²": {"150 K": 2.9e-13, "450 K": 4.8e-13}, "its_activation_energy_near_300_K_eV": 0.02}}, "hole_capture": {"reaction": "F_O–Sn_Zn(+1) + h⁺ → F_O–Sn_Zn(+2)", "centre": "repulsive", "energy_released_eV": {"HSE06": 0.99, "DD-r²SCAN": 1.39, "HISS": 1.49, "r²SCAN": 0.12}, "barrier_on_the_curves_eV": {"HSE06": 0.0, "DD-r²SCAN": 0.05, "HISS": 0.04}, "Marcus's_barrier_eV": {"HSE06": 0.0, "DD-r²SCAN": 0.03, "HISS": 0.03, "r²SCAN": 0.14}, "emitted_light_eV": {"DD-r²SCAN": 0.38, "HISS": 0.37}, "absorbed_light_that_frees_the_carrier_eV": {"HSE06": 2.0, "DD-r²SCAN": 2.45, "HISS": 2.66, "r²SCAN": 0.96}, "direct_multiphonon_cross_section_at_300_K_cm²": {"HSE06": 4.8e-18, "DD-r²SCAN": 1.4e-18, "HISS": 1.5e-18, "r²SCAN": 7.4e-21}, "its_range_among_the_hybrids_in_decades": 0.5, "in_HSE06": {"coupling_eV_per_u½Å": 0.0087, "coupling_taken_at": "F_O–Sn_Zn(+2)", "Sommerfeld_factor_at_300_K": 0.0015, "coefficient_at_300_K_cm³_per_s": 4.3e-11, "cross_section_cm²": {"150 K": 8e-19, "450 K": 9.8e-18}, "its_activation_energy_near_300_K_eV": 0.05}}, "agreement_between_methods": {"the_level_lies": {"in the gap's lower half": "HSE06, DD-r²SCAN, HISS and r²SCAN"}, "the_lower_barrier_on_the_curves_is": {"the hole's": "HSE06 and HISS", "the electron's": "r²SCAN"}, "the_electron's_capture_is": {"inverted": "HSE06, DD-r²SCAN, HISS and r²SCAN"}, "the_hole's_capture_is": {"not inverted": "HSE06 and r²SCAN", "inverted": "DD-r²SCAN and HISS"}, "range_of_λ_among_the_hybrids_as_percent_of_its_mean": 13}, "atoms_in_HSE06": {"orbital_that_takes_the_carrier": "By Löwdin's projections at x = 0.4 and one k-point, which can make like atoms differ, it has 43% on Sn1 (mostly s), 9% on O3 (mostly p), 8% on O2 (mostly p), 8% on O1 (mostly p) and 5% on F1 (mostly p), and 4% on the half of the atoms that is furthest from the defect.", "bonds_and_near_distances_that_change_most_Å_from_+2_to_+1": ["F1–Sn1 2.354 → 2.760", "Zn3–F1 2.180 → 2.059", "Zn1–F1 2.138 → 2.056", "Zn2–F1 2.138 → 2.056", "O2–Sn1 2.007 → 2.076", "O1–Sn1 2.007 → 2.076"], "columns": "atom | place at x = 0, in Å from the defect's middle | move to x = 1, in Å | moments at x = 0 and 1, in μB | Bader charges likewise", "nearest_atoms": ["F1 | 0.00 1.12 -0.38 | 0.00 0.52 -0.23 | 0.10 0.00 | -0.82 -0.83", "Sn1 | 0.00 -1.12 0.38 | 0.00 0.16 -0.01 | 0.37 0.00 | 1.96 1.46", "O1 | -1.63 -2.13 -0.22 | 0.03 -0.02 0.03 | 0.10 0.00 | -1.29 -1.32", "O2 | 1.63 -2.13 -0.22 | -0.03 -0.02 0.03 | 0.10 0.00 | -1.29 -1.32", "O3 | 0.00 -1.19 2.40 | 0.00 -0.05 0.04 | 0.11 0.00 | -1.29 -1.32", "Zn1 | -1.83 1.83 0.47 | 0.07 -0.02 -0.03 | 0.01 0.00 | 1.31 1.31", "Zn2 | 1.83 1.83 0.47 | -0.07 -0.02 -0.03 | 0.01 0.00 | 1.31 1.31", "Zn3 | 0.00 0.78 -2.53 | 0.00 -0.01 0.05 | 0.01 0.00 | 1.32 1.32"]}, "curves_in_HSE06": {"columns": "x | Q in u½Å | the cell's energy in eV above its own minimum, of F_O–Sn_Zn(+2) | of F_O–Sn_Zn(+1). Brackets mark a point that the curve leaves out, as one charge's electrons are changing their state there or before it, and a dash one that wasn't obtained.", "points": ["-1.76 | -6.46 | 2.851 | –", "-1.46 | -5.34 | 1.461 | (2.953)", "-0.93 | -3.39 | 0.521 | (1.935)", "-0.41 | -1.52 | 0.127 | (1.357)", "0.00 | 0.00 | 0.000 | 0.801", "0.20 | 0.73 | 0.033 | 0.541", "0.40 | 1.47 | 0.130 | 0.316", "0.60 | 2.20 | 0.291 | 0.144", "0.80 | 2.93 | 0.511 | 0.037", "1.00 | 3.66 | 0.783 | 0.000", "1.39 | 5.09 | 1.441 | 0.147", "1.78 | 6.54 | (2.095) | 0.608", "2.18 | 7.99 | – | 1.404", "2.60 | 9.52 | – | 2.596"]}, "host_crystal": {"primitive_cell_Å": ["3.2354 0.0000 0.0000", "-1.6177 2.8020 0.0000", "0.0000 0.0000 5.2115"], "supercell_matrix": [[2, 4, -1], [1, -3, -1], [-4, -3, -1]], "nearest_image_Å": 12.4, "means_over_directions_in_r²SCAN": {"optical_permittivity": 4.36, "static_permittivity": 9.08, "mean_longitudinal_optical_phonon_meV": 70}, "masses_of_one_band_and_valley_in_HSE06": {"electron": {"density_of_states": 0.25, "harmonic_mean": 0.25}, "hole": {"density_of_states": 1.7, "harmonic_mean": 0.7}}}, "notes_on_the_results": {"notes_with_values_in_HSE06_unless_they_name_another_method": ["F_O–Sn_Zn(+2) is never the lowest charge (a negative U), by at least 0.45 eV: +3 and +1 are equal at 1.43 eV from the valence band's edge.", "In the search for starts this pair at +2 lay above its separated parts at every Fermi level, so there it isn't bound, and would last only while they can't move.", "In DD-r²SCAN the range of the electron's barrier includes an extension from a point at which two orbitals seem to mix, which tends to be too high."]}, "run_times": ["HSE06 relaxation and search for lower electronic states in our DFT code, 3 runs (140 atoms): 20 to 25 s each on one H100.", "HSE06 in our DFT code: both charges' relaxations, the points of both curves, and the searches for lower electronic states (140 atoms): 201 s on one H100.", "HSE06 relaxation of the perfect supercell, and band edges in the primitive cell, in our DFT code (140 atoms): 13 s on one H200.", "HSE06 electron–phonon couplings with the band edges in our DFT code (140 atoms): 125 s on one H100.", "DD-r²SCAN in our DFT code: both charges' relaxations, the points of both curves, and the searches for lower electronic states (140 atoms): 232 s on one H100.", "DD-r²SCAN relaxation of the perfect supercell, and band edges in the primitive cell, in our DFT code (140 atoms): 16 s on one H100.", "HISS in our DFT code: both charges' relaxations, the points of both curves, and the searches for lower electronic states (140 atoms): 237 s on one H100.", "HISS relaxation of the perfect supercell, and band edges in the primitive cell, in our DFT code (140 atoms): 26 s on one H200.", "r²SCAN in our DFT code: both charges' relaxations, the points of both curves, and the searches for lower electronic states (140 atoms): 681 s on 32 vCPUs (Intel Xeon 6975P-C).", "r²SCAN relaxation of the perfect supercell, and band edges in the primitive cell, in our DFT code (140 atoms): 19 s on 32 vCPUs (AMD EPYC 9755)."]}